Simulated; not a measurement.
{"title": "Selective deposition: binding and first reactions of SiH₃Me [methylsilane] on bare Si₀.₅Ge₀.₅(100), with buckled dimers (p(2×2))", "notation": "A star marks what is bound to the surface. Me is methyl.", "series": [{"series": "Selective deposition: SiH₃Me [methylsilane] on each surface", "what_changes": "the surface"}, {"series": "Selective deposition: each precursor on bare Si₀.₅Ge₀.₅(100), with buckled dimers (p(2×2))", "what_changes": "the precursor"}], "method": {"slab": "The slab was cut from the bulk crystal, with 7 atomic layers and an H-capped back. The lowest 2 layers and their H are held. For this record DFT relaxed all but the 32 held atoms of the slab's 72 (Ge₂₈Si₂₈H₁₆), in a periodic cell of 11.07 by 11.07 Å at 90° (1.22 nm²) that is 27.5 Å high.", "dft": "Plane-wave PAW DFT, with a cutoff of 510 eV (around which the plane waves fade out), a 2×2 mesh of k-points shifted from Γ by 0.5 and 0.5 of a step, Gaussian smearing of 0.01 eV and a dipole correction. Each gas is one molecule in a box, at the same cutoff. Structures were converged on r²SCAN+rVV10's own forces, to 0.03 eV/Å unless a doubt says otherwise, by our optimiser, in which a learned potential only chooses the next point. Each energy is then a single point with a search for lower electronic states, magnetic ones included. The values in HSE06-D3(BJ), optB88-vdW and rev-vdW-DF2 are such single points on r²SCAN+rVV10's structures, and not those methods' own minima or saddles. ωB97M-V was run only where r²SCAN+rVV10 gives the slab a gap of over 1.2 eV in all the states concerned.", "search_for_poses": "Poses of the whole molecule were proposed by the learned potential PET-MAD-S 1.6.0 and another learned potential, from 240 starts and by brief heating. DFT relaxed 6 of the lowest. The bound state is the lowest that stayed whole, of those and of the reactions' own starts, and a lower one may exist.", "search_for_reactions": "The sorts of reaction were chosen by rule, from the molecule's groups and the face's sites. Each was searched with the potential PET-MAD (PET-MAD-S 1.6, learned from r²SCAN without spin), with D3(BJ) added, from many docked starts at a few sites of each kind and from the lowest poses, by climbing from half-made bonds and by driving them. A second search with a learned potential proposed further paths. DFT followed the likeliest paths of the likeliest sorts, going by their tops and by how firmly their products are held. A product is its own path's, and a lower one may lie at another site. A saddle has a negative curvature in DFT, and was followed down on both sides. No barrier was searched for between the gas, the bound state and a path's own start. A lower path, or another reaction altogether, may exist.", "warnings": "The optimiser's points go through the program's interface for dynamics, which can warn of a trajectory's energy whenever the search jumps to an unrelated structure. A real change of electronic state at a given structure shows against its single point, and is then listed as a doubt.", "states": "All of these are r²SCAN+rVV10's, unless a key names another method. An atom's number is its place in the cell, and a bonded neighbour is any atom within about 1.3 times the sum of the covalent radii, which at a saddle can be a mere contact. Energies count from the surface before the step, with any arriving gas far away. An imaginary wavenumber is from DFT's curvature along a direction that the optimiser's model gave, so its size is a lower limit. Bader's charges are left out where their basins were doubtful, and on a slab with covalent bonds between like atoms, where their signs can mislead. Löwdin's are on another scale, and are too positive by the electrons that their orbitals miss, as their mean shows. A slab's gap and edges are those of the whole thin slab at its k-points, surface states and underside included, so they aren't the material's own. Those points omit Γ, so they can overstate even the slab's gap, and serve only to compare states. Where a molecule has no bound empty level, its LUMO is a state of its box. The dipole is the whole cell's, and is positive where its positive end is on top. Lists of vibrations hold the other atoms still, and so can give a smaller imaginary one. Positions are those of the molecule and the atoms that hold it, with the vacuum along +z."}, "known_errors": ["This method's transition states missed our check against measurements: r²SCAN+rVV10 put 18 of 19, mostly of small molecules on silicon and metals, lower against the gas than experiments do, and was off by 0.38 eV on average (76% of their mean size, or 3.7 decades in a rate at 250 °C), and rev-vdW-DF2 by 0.30 eV (59%). A second check judged r²SCAN+rVV10's mean errors by pass marks that we fixed beforehand. Its measurements are mostly of small molecules, and its desorptions mostly of weakly bound ones, near 200 K. The 55 free-energy barriers to desorption from metals were 22% off, mostly too high, which passes, but is no better than guessing one value for all (rev-vdW-DF2 was 30% off, mostly too low, and misses). Without Au and Ag r²SCAN+rVV10's error is 32%, which would miss. The 31 on bare oxides and graphite were 18% off, which passes (rev-vdW-DF2 was 29% off, and misses). The 20 prefactors of desorption were 1.5 decades off, mostly too high, which only just passes, but is no better than guessing one value for all. The 16 free-energy barriers to a first reaction on metals were 26% off, mostly too low, which misses (rev-vdW-DF2 was 26% off, mostly too low, and misses). The 14 free-energy barriers to a layer's decomposition on metals were 51% off, mostly too high, which misses, and is no better than guessing one value for all (rev-vdW-DF2 was 50% off, and misses). The worst was four times too high, in a perfect layer that left its fragments no free site, and 3 more layers gave no value. The 10 chances that a precursor reacts at a collision were 4.2 decades off, too high in 8, which misses, and is no better than guessing one value for all (rev-vdW-DF2 was 4.0 decades off, too high in 8, and misses). About half of those references are our estimates from the dose that saturates a face, whereas the calculation is for its best site. The 12 chances that H₂ or CH₄ reacts at a collision with a metal were 1.6 decades off, too high in 12, which passes (rev-vdW-DF2 was 1.0 decades off, too high in 10, and passes). The 43 full layers' densities were 27% off, which misses. On metals the outcome was right for 42 of 43 molecules that react on heating, and 18 of 27 that leave whole, which misses. Another 5 of its slowest cases hadn't ended. No rate was checked for a precursor of Mo, Ru or Hf, on a native oxide, or for any precursor on a layer.", "In r²SCAN+rVV10, 39 bound states moved by 0.02 eV on average (1% of the binding), and by 0.2 eV at most. The tops of 34 fastest reactions moved by 0.11 eV (11% of the barrier): four were lower by 0.1 to 0.5 eV, and three were higher, the worst by 0.8 and 1.2 eV. Once a slower reaction's top fell by 0.5 eV, which made it the fastest. Both searches share their potentials and their rules for sites, so they can miss the same path.", "Outside the rates, energies are electronic ones, extrapolated to no smearing, with no zero-point, thermal or entropy terms and no spin–orbit coupling. They hold for this slab and coverage, and the slab's size wasn't varied for this case.", "The face is one ideal slab, without steps, defects or impurities other than any that its description names, and it carries one such molecule in each cell.", "These are calculated steps on ideal slabs, and no forecast of whether or where a film grows, even where the methods agree. A rule that we built on such steps called 22 of 50 published cases of selective deposition rightly (44%), where always saying “no selectivity” gets 25."], "doubts": ["The alloy is one random arrangement, with each layer half Ge and every dimer Si–Ge, whereas Ge gathers at a real face.", "Scissions were searched for within a row of dimers. One across the trough between two rows is given only if a pose fell that way, and its top might be lower, as one molecule's was by 0.25 eV."], "binding": {"value": {"quantity": "adsorption energy, which is negative where it binds. With its sign turned it's the barrier to desorption, if none lies in the way of adsorption", "eV": {"r²SCAN+rVV10": -0.61, "HSE06-D3(BJ)": -0.74, "optB88-vdW": -0.56, "rev-vdW-DF2": -0.5}, "agreement": "The slab's 4 methods with dispersion agree on the sign, and span 0.24 eV, or 39% of r²SCAN+rVV10's value."}, "relaxed_poses_above_the_lowest_in_r²SCAN+rVV10_eV": "0.00, 0.00, 0.02, 0.02, 0.03, 0.04. These are the relaxations' own energies, before any search for a lower magnetic state.", "held_by": "one of its H, which bridges to the face's Si", "shortest_distances_Å": {"its H to the face's Si": 1.76}, "its_most_stretched_bond": "Si–H, by 5%", "states": {"the surface alone": {"bonded_neighbours_Å": {"Si55": "Si47 2.32, Si48 2.33, Ge54 2.46"}, "loewdin_charges_e": {"Si55": 0.24, "mean of all atoms": 0.04}, "gap_eV": {"r²SCAN+rVV10": 0.57, "HSE06-D3(BJ)": 0.92}, "band_edges_from_the_vacuum_eV": {"r²SCAN+rVV10": {"highest_filled": -5.3, "lowest_empty": -4.73}, "HSE06-D3(BJ)": {"highest_filled": -5.44, "lowest_empty": -4.52}}, "dipole_e_Å": -0.2}, "the free molecule": {"bonded_neighbours_Å": {"Si73": "H74 1.48, H76 1.48, H75 1.48, C77 1.87", "H74": "Si73 1.48"}, "loewdin_charges_e": {"Si73": 0.74, "H74": -0.1, "mean of all atoms": 0.04}, "homo_lumo_gap_eV": {"r²SCAN+rVV10": 8.06, "HSE06-D3(BJ)": 8.33}}, "the bound molecule": {"bonded_neighbours_Å": {"Si55": "H74 1.76, Si48 2.35, Si47 2.36, Ge54 2.51", "Si73": "H76 1.48, H75 1.48, H74 1.57, C77 1.85", "H74": "Si73 1.57, Si55 1.76"}, "loewdin_charges_e": {"Si55": 0.23, "Si73": 0.85, "H74": -0.09, "mean of all atoms": 0.03}, "gap_eV": {"r²SCAN+rVV10": 0.64, "HSE06-D3(BJ)": 1.01}, "dipole_e_Å": 0.17}}, "vibrations": {"method": "r²SCAN+rVV10, harmonic, with imaginary wavenumbers written as negative", "moving_atoms": "CH6Si2", "zero_point_energy_less_the_reactants_eV": 0.02, "wavenumbers_per_cm": [3118, 3105, 3021, 2262, 2234, 1811, 1428, 1428, 1272, 1041, 925, 870, 833, 809, 715, 556, 505, 406, 357, 301, 222, 163, 139, 96, 79, 59, 45]}, "positions_Å": "Si47 9.68 9.52 13.96; Si48 12.58 12.39 13.82; Ge54 13.49 8.85 15.52; Si55 11.69 10.44 14.78; Si73 10.53 12.02 17.12; H74 11.38 10.90 16.45; H75 11.31 12.28 18.35; H76 10.56 13.18 16.20; C77 8.85 11.30 17.45; H78 8.93 10.39 18.04; H79 8.25 12.03 18.00; H80 8.33 11.07 16.52"}, "notes_on_the_binding": ["HSE06-D3(BJ)'s values are less sure, since the program warned of the surface alone and the bound molecule (dispersion reference change)."], "reactions": [{"sort": "scission of its Si–H bond", "equation": "SiH₃Me → SiH₂Me* + H*", "reacting_bonds": {"where_the_path's_search_began": "with the molecule's Si brought to a Ge atom bonded to two Ge and one Si, and its H to a Si atom bonded to two Ge and one Si, across the bond between those", "bonds_to_form": ["Si73–Ge52", "H74–Si49"], "bonds_to_break": ["Si73–H74"], "bonds_free_to_break_or_stay": ["Ge52–Si49"]}, "outcome": "One saddle was found on the path.", "values": [{"quantity": "barrier, from the bound molecule to the highest saddle", "eV": {"r²SCAN+rVV10": 0.44, "HSE06-D3(BJ)": 0.48, "optB88-vdW": 0.5, "rev-vdW-DF2": 0.45}, "agreement": "The slab's 4 methods with dispersion span 0.06 eV, or 14% of r²SCAN+rVV10's value."}, {"quantity": "energy of the highest saddle, from the reactants apart", "eV": {"r²SCAN+rVV10": -0.18, "HSE06-D3(BJ)": -0.25, "optB88-vdW": -0.06, "rev-vdW-DF2": -0.04}, "agreement": "The slab's 4 methods with dispersion agree on the sign, and span 0.21 eV, or 117% of r²SCAN+rVV10's value."}, {"quantity": "reaction energy with all the products on the surface, from the reactants apart", "eV": {"r²SCAN+rVV10": -1.97, "HSE06-D3(BJ)": -2.04, "optB88-vdW": -1.67, "rev-vdW-DF2": -1.61}, "agreement": "The slab's 4 methods with dispersion agree on the sign, and span 0.43 eV, or 22% of r²SCAN+rVV10's value."}], "notes": ["HSE06-D3(BJ)'s values are less sure, since the program warned of the surface before the step, the path's start, the saddle and the path's end (dispersion reference change)."], "states": [{"state": "the path's start", "is": "a minimum", "energy_eV": -0.54, "lengths_Å": {"Si73–Ge52": 3.75, "H74–Si49": 1.76, "Si73–H74": 1.56, "Ge52–Si49": 2.51}, "bonded_neighbours_Å": {"Si49": "H74 1.76, Si42 2.36, Ge41 2.40, Ge52 2.51", "Ge52": "Si49 2.51, Ge44 2.52, Ge45 2.55", "Si73": "H76 1.48, H75 1.48, H74 1.56, C77 1.85", "H74": "Si73 1.56, Si49 1.76"}, "loewdin_charges_e": {"Si49": 0.25, "Ge52": -0.17, "Si73": 0.85, "H74": -0.09, "mean of all atoms": 0.03}, "gap_eV": {"r²SCAN+rVV10": 0.64, "HSE06-D3(BJ)": 1.01}, "dipole_e_Å": 0.32}, {"state": "the saddle", "is": "a saddle", "energy_eV": -0.18, "lengths_Å": {"Si73–Ge52": 2.92, "H74–Si49": 1.54, "Si73–H74": 2.0, "Ge52–Si49": 2.7}, "angles_deg": {"H74–Si73–Ge52": 91, "Si49–Ge52–Si73": 53, "Si73–H74–Si49": 89, "Ge52–Si49–H74": 112}, "imaginary_wavenumber_per_cm": 174, "bonded_neighbours_Å": {"Si49": "H74 1.54, Si42 2.39, Si73 2.51, Ge41 2.40, Ge52 2.70", "Ge52": "Ge44 2.53, Ge45 2.55, Si49 2.70, Si73 2.92", "Si73": "H75 1.49, H76 1.49, C77 1.86, Si49 2.51, Ge52 2.92", "H74": "Si49 1.54"}, "loewdin_charges_e": {"Si49": 0.1, "Ge52": -0.07, "Si73": 0.77, "H74": -0.01, "mean of all atoms": 0.03}, "gap_eV": {"r²SCAN+rVV10": 0.73, "HSE06-D3(BJ)": 1.09}, "dipole_e_Å": 0.13}, {"state": "the path's end", "is": "a minimum", "energy_eV": -1.97, "lengths_Å": {"Si73–Ge52": 2.38, "H74–Si49": 1.5, "Si73–H74": 4.02, "Ge52–Si49": 2.45}, "bonded_neighbours_Å": {"Si49": "H74 1.50, Si42 2.37, Ge41 2.41, Ge52 2.45", "Ge52": "Si73 2.38, Si49 2.45, Ge44 2.46, Ge45 2.47", "Si73": "H75 1.49, H76 1.49, C77 1.87, Ge52 2.38", "H74": "Si49 1.50"}, "loewdin_charges_e": {"Si49": 0.19, "Ge52": -0.03, "Si73": 0.65, "H74": -0.05, "mean of all atoms": 0.03}, "gap_eV": {"r²SCAN+rVV10": 0.67, "HSE06-D3(BJ)": 1.05}, "dipole_e_Å": -0.01}], "vibrations_at_its_top": {"method": "r²SCAN+rVV10, harmonic, with imaginary wavenumbers written as negative", "moving_atoms": "CH6Si2", "zero_point_energy_less_the_reactants_eV": -0.01, "wavenumbers_per_cm": [3133, 3109, 3025, 2187, 2156, 1935, 1447, 1433, 1268, 976, 871, 848, 742, 702, 646, 564, 495, 427, 353, 316, 184, 133, 122, 96, 55, 42, -173]}, "positions_Å": {"the saddle": "Ge41 4.10 3.99 13.97; Si42 7.10 6.89 13.84; Ge44 6.95 1.58 14.02; Ge45 9.62 4.26 13.82; Si49 6.00 5.08 14.95; Ge52 7.98 3.33 15.54; Si73 5.89 4.29 17.33; H74 5.57 5.90 16.18; H75 4.48 4.63 17.67; H76 5.96 2.81 17.38; C77 7.06 5.17 18.48; H78 6.95 6.25 18.39; H79 6.80 4.88 19.51; H80 8.09 4.90 18.30", "the path's end": "Ge41 4.17 4.01 14.00; Si42 7.03 6.89 13.88; Ge44 6.90 1.47 13.95; Ge45 9.64 4.25 13.81; Si49 6.02 5.12 15.08; Ge52 7.77 3.41 15.18; Si73 8.59 2.83 17.34; H74 5.71 5.50 16.49; H75 7.44 2.47 18.21; H76 9.45 1.63 17.18; C77 9.56 4.26 18.05; H78 8.95 5.17 18.08; H79 9.89 4.04 19.07; H80 10.45 4.46 17.45"}}], "rates": {"about": "Rates are by transition-state theory, from each named method's energies on r²SCAN+rVV10's structures, with a value for each temperature. The spread is the range of the methods' logarithms. rev-vdW-DF2 and optB88-vdW are close kin, so their agreement shows little. Gases are ideal, with their translation, rigid rotation, symmetry number and spin. Calculated vibrations are r²SCAN+rVV10's harmonic ones, of the whole molecule and of the surface's light atoms that it engages. A small imaginary one counts as real, and any under 50 cm⁻¹ is raised to that. Every site is taken to cover 0.2 nm², to match the calculated one, to ignore its neighbours and to trap each molecule that strikes it while it's empty. Desorption follows from that by detailed balance. “At once” marks a constant over kT/h, about 10¹³ s⁻¹, where this theory fails and no spread is given. A reaction's rate is how fast an unreacted site is converted for good, if that were its only reaction. A product can fall back until its by-product leaves, or until a further step uses it up, which is assumed to take a second. Only the time that a site spends unreacted is counted, so a rate can exceed that step's. The rate includes the wait for a molecule, so it can't exceed the collisions, and methods that all reach that limit may still differ on the barrier. Tunnelling, other conformers and a weakly bound molecule's free gliding are left out, so the spread isn't the whole error. These are single steps on an ideal face, and not rates of growth.", "celsius": [150, 250, 350, 450], "gas_pressure_Pa": 10, "log10_collisions_with_a_site_per_second": [4.6, 4.5, 4.5, 4.5], "the_whole_molecule": {"vibrations": "calculated", "entropy_of_adsorption_J_per_mol_K_at_250_C_and_1_bar": -141, "desorption": {"log10_prefactor_per_second_at_250_C": 15.7, "arrhenius_activation_energy_eV_at_250_C": {"r²SCAN+rVV10": 0.53, "rev-vdW-DF2": 0.41, "optB88-vdW": 0.47, "HSE06-D3(BJ)": 0.65}, "log10_rate_constant_per_second": {"r²SCAN+rVV10": [9.4, 10.6, 11.4, 12.0], "rev-vdW-DF2": [10.8, 11.8, 12.4, 12.8], "optB88-vdW": [10.0, 11.1, 11.8, 12.3], "HSE06-D3(BJ)": [7.9, 9.4, 10.4, 11.1], "spread": [2.9, 2.4, 2.0, 1.7]}}, "log10_share_of_sites_taken_if_it_did_not_react": {"r²SCAN+rVV10": [-4.8, -6.1, -6.9, -7.5], "rev-vdW-DF2": [-6.2, -7.2, -7.9, -8.3], "optB88-vdW": [-5.4, -6.6, -7.3, -7.9], "HSE06-D3(BJ)": [-3.4, -4.9, -5.9, -6.7], "spread": [2.8, 2.3, 2.0, 1.6]}}, "reactions": [{"equation": "SiH₃Me → SiH₂Me* + H*", "note": "By r²SCAN+rVV10 at 450 °C its product mostly falls back, so its rate rests on the assumed further step, and would be higher if that is quicker.", "vibrations": "calculated", "over_its_transition_state_from_the_bound_molecule": {"log10_prefactor_per_second_at_250_C": 12.7, "arrhenius_activation_energy_eV_at_250_C": {"r²SCAN+rVV10": 0.42, "rev-vdW-DF2": 0.44, "optB88-vdW": 0.49, "HSE06-D3(BJ)": 0.47}, "log10_rate_constant_per_second": {"r²SCAN+rVV10": [7.7, 8.7, 9.3, 9.8], "rev-vdW-DF2": [7.5, 8.5, 9.2, 9.7], "optB88-vdW": [6.9, 8.0, 8.8, 9.3], "HSE06-D3(BJ)": [7.1, 8.2, 8.9, 9.5], "spread": [0.8, 0.7, 0.5, 0.5]}}, "log10_reverse_rate_constant_per_second": {"r²SCAN+rVV10": [-8.2, -4.2, -1.4, 0.5], "rev-vdW-DF2": [-5.5, -2.0, 0.4, 2.1], "optB88-vdW": [-6.1, -2.5, 0.0, 1.8], "HSE06-D3(BJ)": [-8.3, -4.2, -1.5, 0.5], "spread": [2.8, 2.2, 1.9, 1.6]}, "log10_rate_of_first_reaching_its_product_per_site_per_second": {"r²SCAN+rVV10": [2.9, 2.6, 2.4, 2.3], "rev-vdW-DF2": [1.3, 1.3, 1.3, 1.3], "optB88-vdW": [1.5, 1.5, 1.5, 1.5], "HSE06-D3(BJ)": [3.7, 3.3, 3.0, 2.8], "spread": [2.4, 2.0, 1.7, 1.5]}, "log10_rate_per_site_per_second": {"r²SCAN+rVV10": [2.9, 2.6, 2.4, 1.6], "rev-vdW-DF2": [1.3, 1.3, 0.8, -0.8], "optB88-vdW": [1.5, 1.5, 1.2, -0.3], "HSE06-D3(BJ)": [3.7, 3.3, 3.0, 2.2], "spread": [2.4, 2.0, 2.2, 3.0]}}]}, "run_times": ["placing of the adsorbate's starts, by geometry alone: 3 s on 4 vCPUs (Intel Xeon).", "relaxations with a learned potential, and not DFT, 2 runs (80 atoms): 1 to 40 s each on one shared H100.", "anneals by molecular dynamics, and relaxations with a learned potential, and not DFT, 2 runs (80 atoms): 20 to 43 s each on one shared H100.", "search for poses with the learned potential PET-MAD-S 1.6.0 and D3 (80 atoms): 611 s on 16 vCPUs (Intel Xeon).", "r²SCAN+rVV10 relaxation, with the learned potential PET-MAD choosing the steps, 10 runs (72 to 80 atoms): 37 to 202 s each on 16 vCPUs (AMD EPYC, Intel Xeon).", "r²SCAN+rVV10 single point, with a search for lower electronic states, 8 runs (72 to 80 atoms): 126 to 391 s each on 16 vCPUs (AMD EPYC, Intel Xeon).", "r²SCAN+rVV10 relaxation of a molecule in the DFT code, with the learned potential PET-MAD choosing the steps (8 atoms): 48 s on 8 vCPUs (Intel Xeon).", "r²SCAN+rVV10 single point of a molecule in the DFT code, with a search for lower electronic states (8 atoms): 48 s on 8 vCPUs (Intel Xeon).", "search for the step's paths with the learned potential PET-MAD and D3(BJ) (80 atoms): 1,582 s on 16 vCPUs (Intel Xeon).", "first guesses at the step's saddles with the learned potential PET-MAD and D3(BJ) (80 atoms): 260 s on 16 vCPUs (AMD EPYC).", "searches for saddles and their ends with a learned potential, and not DFT, 3 runs (80 atoms): 15 to 97 s each on one shared H100.", "turning groups about their bonds, with no energies: 4 s on 4 vCPUs (AMD EPYC).", "checks of the proposed structures with the learned potential PET-MAD and D3(BJ) (80 atoms): 112 s on 8 vCPUs (AMD EPYC).", "r²SCAN+rVV10 search for saddles and their ends in the DFT code, with the learned potential PET-MAD choosing the steps (80 atoms): 1,431 s on 32 vCPUs (Intel Xeon).", "rev-vdW-DF2 single point of a molecule in the DFT code, with a search for lower electronic states (8 atoms): 67 s on 8 vCPUs (Intel Xeon).", "optB88-vdW single point of a molecule in the DFT code, with a search for lower electronic states (8 atoms): 63 s on 8 vCPUs (Intel Xeon).", "HSE06-D3(BJ) single point of a molecule in the DFT code, with a search for lower electronic states (8 atoms): 83 s on 8 vCPUs (Intel Xeon).", "rev-vdW-DF2 single point, with a search for lower electronic states, 2 runs (72 to 80 atoms): 91 to 107 s each on 16 vCPUs (AMD EPYC).", "optB88-vdW single point, with a search for lower electronic states, 2 runs (72 to 80 atoms): 102 to 285 s each on 16 vCPUs (AMD EPYC, Intel Xeon).", "HSE06-D3(BJ) single point, with a search for lower electronic states, 2 runs (72 to 80 atoms): 465 to 947 s each on 16 vCPUs (AMD EPYC, Intel Xeon).", "rev-vdW-DF2 single points on 3 structures in the DFT code, with a search for lower electronic states (80 atoms): 532 s on 16 vCPUs (Intel Xeon).", "optB88-vdW single points on 3 structures in the DFT code, with a search for lower electronic states (80 atoms): 578 s on 16 vCPUs (Intel Xeon).", "HSE06-D3(BJ) single points on 3 structures in the DFT code, with a search for lower electronic states (80 atoms): 1,249 s on 16 vCPUs (AMD EPYC).", "r²SCAN+rVV10 force constants by finite differences in the DFT code, 5 runs (72 to 80 atoms): 232 to 1,880 s each on 16 vCPUs (Intel Xeon).", "r²SCAN+rVV10 force constants by finite differences in the DFT code (8 atoms): 513 s on 8 vCPUs (Intel Xeon)."]}